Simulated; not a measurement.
{"material": "amorphous SiO₂/largely crystalline HfO₂ with an oxide layer of 75% B and 25% La", "family": "dipole layers between amorphous silica and largely crystalline hafnia", "design": {"dopant": "B", "codopant": "La", "share": 25}, "added_cations_1e14_per_cm2": {"B": 5.44, "La": 1.81}, "method": "Learned potentials made this structure. NEP89 quenched the two films, and PET-MAD relaxed them, and then, with every mass set to 25 u, melted the middle of the stack at 5000 K, held it at 3200 K for 4.5 ps, cooled it to 1400 K in 9 ps and then to 100 K, and relaxed it. r²SCAN at 500 eV (PAW, Γ point, dipole correction) then relaxed it for up to 12 steps, towards 0.12 eV/Å. Atoms tagged 0 stayed where the potentials put them, and those tagged 2 moved as one body. The undoped stacks' and crystalline oxides' values were calculated beforehand in the DFT code, with the same PAW files. A threshold shift is the vacuum step of a blank, which is the same stack with a layer of HfO₂, less this stack's.", "check_against_measurements": "This method missed its check: for six elements, differences between mean shifts were 0.32 V off, where 0.25 was allowed and predicting no change gives 0.44. That supports a large change's direction, and not its size. The other quantities are unchecked.", "limits": "There is no silicon channel, gate metal or fixed charge, and the layer was put at the interface by hand. The potentials have no explicit long-range electrostatics. PET-MAD's energies favour large dipoles more than r²SCAN's do, so it probably exaggerates differences between layers. The slab's free faces can set its gap. The melt's height is fixed by an assumed volume for each oxide, which the added thickness mostly repeats.", "note": "This is one small glass. Its step scatters from glass to glass by 0.6 to 1.2 V, depending on the layer, so only the mean of many is a prediction. A state's shares are as the DFT code divides it among the atoms, and another division would give other shares.", "zero_of_the_shifts": "The blank only adds HfO₂ to HfO₂, which should shift nothing, yet its vacuum step lies 0.26 ± 0.05 V from that of the stack with no layer, for an unknown cause. So the zero of these shifts is unsure by about that much, and those from the blank were mostly more negative than the measured ones.", "threshold_shift_of_all_cells_V": {"mean": -0.348, "standard_error": 0.078, "cells": 126, "mean_from_the_stack_with_no_layer": -0.085}, "r2SCAN": {"vacuum_step_hafnia_less_silica_eV": -0.224, "slab_gap_eV": 3.654, "highest_filled_state_shares": {"O": 0.94, "Si": 0.01, "Hf": 0.04, "B": 0.01, "La": 0.0}, "lowest_empty_state_shares": {"O": 0.43, "Si": 0.0, "Hf": 0.56, "B": 0.0, "La": 0.0}, "threshold_shift_V": -0.524, "largest_force_left_eV_per_angstrom": 0.066, "dopants": {"B": {"effective_coordination_number": 2.97, "oxygen_bond_angstrom": 1.371, "share_of_its_oxygens_on_Si": 0.35, "share_of_its_oxygens_on_Hf": 0.59}, "La": {"effective_coordination_number": 4.76, "oxygen_bond_angstrom": 2.353, "share_of_its_oxygens_on_Si": 0.33, "share_of_its_oxygens_on_Hf": 0.78}}, "Si_O_Si_bridges": 40, "oxygens_on_one_Si": 15, "O_O_bonds": 0}, "structure_from_the_learned_potentials": {"cell_angstrom": [10.5, 10.5, 29.0], "elements": "O Si Si O Si Si O O O O O O O O Si Si O Si O O Si O Si O O O O O O O O O Si Si Si Si O Si O O O O O O O O O Si Si Si O O Si O Si Si Si O O Si O Si O O O O O O O O Si O O O O Hf O Hf Hf O O Hf O O Hf O O O O O O O O O Hf O O O O Hf Hf O Hf Hf Hf O O Hf O Hf O O Hf Hf Hf O Hf O Hf Hf O Hf O O O O O O O O O O O O Hf O O Hf O O Hf Hf O O O B B O B O O B B O B O O O O O O La La O", "tags": "00111101010010011110101010000111100000111001111110000100010111100000100121211221211121122222111212121221122221222221121211111112212111122221121211111111111111111111", "positions_angstrom": [[3.792, 8.636, 7.774], [7.759, 6.128, 6.041], [9.652, 1.001, 9.536], [8.865, 6.894, 15.36], [10.482, 8.729, 8.985], [1.632, 10.155, 11.026], [2.529, 9.743, 5.845], [4.262, 5.145, 9.976], [0.84, 8.974, 7.649], [9.685, 7.358, 9.094], [9.82, 1.981, 8.177], [0.315, 0.647, 6.157], [0.907, 8.901, 10.31], [5.934, 2.507, 5.751], [5.158, 8.145, 8.516], [7.219, 0.217, 11.453], [3.715, 5.472, 12.385], [3.159, 1.235, 9.158], [6.745, 0.849, 12.866], [5.305, 6.587, 8.133], [1.434, 2.641, 11.0], [7.894, 6.068, 7.652], [4.972, 5.349, 11.416], [7.062, 10.428, 5.705], [6.519, 2.954, 9.882], [6.581, 5.103, 5.593], [7.075, 1.338, 7.903], [5.059, 8.904, 5.468], [7.426, 7.683, 5.632], [5.041, 8.473, 10.054], [7.189, 9.051, 11.582], [6.102, 0.48, 10.32], [9.348, 4.398, 11.28], [0.003, 4.905, 6.18], [1.467, 10.311, 6.93], [2.9, 5.617, 5.974], [6.392, 8.9, 7.773], [5.436, 4.038, 6.059], [5.868, 4.073, 11.84], [4.742, 8.528, 12.663], [0.159, 3.559, 10.74], [0.161, 3.307, 6.027], [8.515, 2.015, 5.854], [8.108, 3.398, 11.641], [1.643, 10.14, 12.565], [0.623, 1.097, 10.522], [2.618, 2.614, 9.886], [3.339, 7.698, 16.875], [6.086, 1.585, 9.146], [7.073, 1.446, 6.285], [10.377, 5.223, 7.779], [4.625, 1.343, 8.483], [3.629, 8.592, 6.138], [8.736, 5.087, 9.931], [6.535, 8.962, 6.134], [9.963, 1.967, 6.557], [4.356, 5.309, 8.398], [2.024, 2.806, 12.468], [9.2, 5.596, 5.459], [6.264, 0.711, 14.454], [3.017, 0.084, 10.3], [5.724, 8.203, 11.483], [9.491, 10.01, 8.966], [1.372, 5.433, 5.506], [4.016, 4.548, 5.387], [2.956, 5.472, 7.6], [5.168, 4.098, 7.674], [2.117, 0.875, 8.004], [7.279, 5.533, 17.717], [3.246, 7.139, 5.567], [9.157, 5.873, 8.632], [4.964, 8.031, 16.881], [4.258, 7.464, 23.613], [7.646, 0.406, 15.283], [0.76, 10.278, 23.568], [6.037, 8.38, 18.675], [6.606, 3.334, 17.625], [0.76, 3.658, 22.078], [4.26, 8.91, 22.091], [0.578, 3.037, 19.903], [6.012, 5.073, 21.596], [2.55, 3.29, 19.203], [5.165, 0.983, 17.794], [2.961, 8.295, 15.387], [4.259, 3.657, 22.08], [3.212, 1.243, 19.512], [4.692, 9.492, 19.689], [6.011, 10.323, 21.606], [0.759, 5.024, 23.553], [7.757, 10.277, 23.567], [7.762, 5.024, 23.553], [2.51, 5.072, 21.597], [7.919, 3.682, 19.979], [2.551, 8.384, 18.082], [6.188, 4.763, 19.345], [7.757, 2.22, 23.609], [5.54, 6.582, 19.292], [7.757, 7.464, 23.611], [9.707, 5.427, 12.402], [6.008, 6.32, 23.183], [5.271, 0.984, 19.809], [4.257, 2.218, 23.611], [0.76, 8.911, 22.093], [2.12, 10.12, 18.921], [8.549, 8.978, 15.852], [2.51, 2.543, 21.796], [9.51, 7.797, 21.801], [7.759, 8.911, 22.092], [9.508, 10.324, 21.611], [3.806, 1.605, 16.275], [6.008, 7.797, 21.8], [2.508, 10.324, 21.608], [9.508, 6.318, 23.183], [9.508, 1.076, 23.192], [2.509, 6.319, 23.183], [0.753, 8.89, 19.983], [9.252, 2.18, 19.635], [0.759, 2.22, 23.607], [9.595, 7.86, 19.436], [6.008, 1.072, 23.19], [9.672, 6.019, 19.003], [9.458, 5.897, 16.985], [8.564, 0.93, 10.774], [0.274, 0.635, 18.659], [3.028, 3.007, 17.332], [2.632, 1.827, 14.55], [8.571, 4.13, 16.381], [9.508, 2.545, 21.797], [4.263, 10.276, 23.565], [6.961, 8.329, 14.582], [4.26, 5.023, 23.553], [2.03, 5.09, 18.699], [4.551, 3.527, 19.874], [3.297, 4.047, 14.202], [4.999, 8.162, 14.637], [9.51, 5.072, 21.595], [6.007, 2.544, 21.796], [7.758, 3.659, 22.078], [2.51, 7.798, 21.801], [9.446, 8.076, 17.484], [7.055, 1.241, 17.146], [2.509, 1.074, 23.191], [7.733, 8.507, 19.912], [0.759, 7.464, 23.612], [5.782, 1.99, 15.385], [10.053, 0.733, 17.493], [7.469, 4.29, 17.12], [7.189, 9.625, 17.411], [1.982, 5.55, 17.427], [2.51, 0.264, 16.955], [3.133, 6.109, 16.918], [6.848, 3.459, 11.122], [2.662, 2.915, 13.737], [0.854, 5.524, 16.67], [3.865, 5.248, 13.76], [4.961, 10.275, 14.728], [9.086, 1.749, 17.605], [10.112, 10.449, 16.418], [9.779, 9.051, 14.191], [4.585, 6.133, 14.456], [7.258, 1.191, 19.359], [1.377, 9.977, 14.824], [8.72, 7.322, 13.167], [6.075, 6.592, 11.479]]}, "structure_after_r2SCAN": {"cell_angstrom": [10.5, 10.5, 29.0], "elements": "O Si Si O Si Si O O O O O O O O Si Si O Si O O Si O Si O O O O O O O O O Si Si Si Si O Si O O O O O O O O O Si Si Si O O Si O Si Si Si O O Si O Si O O O O O O O O Si O O O O Hf O Hf Hf O O Hf O O Hf O O O O O O O O O Hf O O O O Hf Hf O Hf Hf Hf O O Hf O Hf O O Hf Hf Hf O Hf O Hf Hf O Hf O O O O O O O O O O O O Hf O O Hf O O Hf Hf O O O B B O B O O B B O B O O O O O O La La O", "tags": "00111101010010011110101010000111100000111001111110000100010111100000100121211221211121122222111212121221122221222221121211111112212111122221121211111111111111111111", "positions_angstrom": [[3.792, 8.636, 7.774], [7.759, 6.128, 6.041], [9.66, 0.998, 9.545], [8.913, 6.862, 15.352], [10.483, 8.728, 8.985], [1.659, 10.119, 11.016], [2.529, 9.743, 5.845], [4.24, 5.132, 9.968], [0.84, 8.974, 7.649], [9.676, 7.361, 9.078], [9.82, 1.981, 8.177], [0.315, 0.647, 6.157], [0.927, 8.874, 10.295], [5.934, 2.507, 5.751], [5.158, 8.145, 8.516], [7.228, 0.187, 11.444], [3.696, 5.458, 12.379], [3.161, 1.223, 9.164], [6.75, 0.814, 12.852], [5.305, 6.587, 8.133], [1.419, 2.605, 11.006], [7.894, 6.068, 7.652], [4.951, 5.326, 11.412], [7.062, 10.428, 5.705], [6.542, 2.937, 9.883], [6.581, 5.103, 5.593], [7.075, 1.338, 7.903], [5.059, 8.904, 5.468], [7.426, 7.683, 5.632], [5.049, 8.46, 10.054], [7.203, 9.018, 11.553], [6.119, 0.459, 10.306], [9.351, 4.371, 11.265], [0.003, 4.905, 6.18], [1.467, 10.311, 6.93], [2.9, 5.617, 5.974], [6.392, 8.9, 7.773], [5.436, 4.038, 6.059], [5.815, 4.027, 11.826], [4.769, 8.473, 12.657], [0.11, 3.465, 10.709], [0.161, 3.307, 6.027], [8.515, 2.015, 5.854], [8.086, 3.426, 11.662], [1.683, 10.103, 12.552], [0.641, 1.049, 10.518], [2.614, 2.591, 9.9], [3.332, 7.637, 16.841], [6.088, 1.577, 9.15], [7.073, 1.446, 6.285], [10.377, 5.223, 7.779], [4.625, 1.343, 8.483], [3.629, 8.592, 6.138], [8.741, 5.067, 9.917], [6.535, 8.962, 6.134], [9.963, 1.967, 6.557], [4.356, 5.309, 8.398], [1.995, 2.788, 12.47], [9.2, 5.596, 5.459], [6.271, 0.672, 14.444], [3.038, 0.051, 10.28], [5.744, 8.164, 11.473], [9.495, 10.009, 8.969], [1.372, 5.433, 5.506], [4.016, 4.548, 5.387], [2.956, 5.472, 7.6], [5.168, 4.098, 7.674], [2.117, 0.875, 8.004], [7.313, 5.504, 17.728], [3.246, 7.139, 5.567], [9.157, 5.873, 8.632], [4.954, 7.981, 16.858], [4.23, 7.42, 23.586], [7.65, 0.364, 15.271], [0.732, 10.235, 23.541], [6.016, 8.335, 18.667], [6.579, 3.317, 17.597], [0.732, 3.615, 22.051], [4.232, 8.866, 22.064], [0.554, 3.008, 19.882], [5.984, 5.03, 21.57], [2.529, 3.244, 19.195], [5.156, 0.98, 17.782], [2.97, 8.243, 15.351], [4.231, 3.614, 22.053], [3.194, 1.2, 19.492], [4.656, 9.456, 19.642], [5.984, 10.28, 21.58], [0.731, 4.98, 23.526], [7.729, 10.234, 23.541], [7.734, 4.981, 23.526], [2.482, 5.029, 21.57], [7.899, 3.631, 19.955], [2.53, 8.314, 18.042], [6.156, 4.714, 19.32], [7.729, 2.176, 23.582], [5.497, 6.528, 19.241], [7.729, 7.421, 23.585], [9.796, 5.402, 12.351], [5.98, 6.276, 23.156], [5.245, 0.969, 19.796], [4.229, 2.174, 23.584], [0.732, 8.868, 22.066], [2.136, 10.048, 18.913], [8.554, 8.933, 15.865], [2.482, 2.5, 21.769], [9.482, 7.754, 21.775], [7.731, 8.868, 22.065], [9.48, 10.28, 21.585], [3.804, 1.574, 16.284], [5.98, 7.753, 21.773], [2.481, 10.281, 21.582], [9.48, 6.275, 23.156], [9.48, 1.033, 23.165], [2.481, 6.276, 23.156], [0.739, 8.845, 19.953], [9.248, 2.138, 19.636], [0.731, 2.177, 23.581], [9.582, 7.787, 19.458], [5.981, 1.029, 23.163], [9.736, 5.958, 19.007], [9.467, 5.848, 17.002], [8.573, 0.923, 10.78], [0.322, 0.615, 18.642], [3.002, 2.96, 17.321], [2.647, 1.775, 14.524], [8.572, 4.082, 16.373], [9.48, 2.501, 21.771], [4.235, 10.232, 23.538], [6.981, 8.266, 14.585], [4.232, 4.98, 23.527], [2.063, 5.046, 18.678], [4.538, 3.461, 19.851], [3.306, 4.001, 14.182], [5.024, 8.11, 14.635], [9.482, 5.029, 21.569], [5.979, 2.501, 21.77], [7.73, 3.616, 22.052], [2.482, 7.755, 21.774], [9.383, 8.01, 17.511], [7.052, 1.205, 17.141], [2.481, 1.031, 23.164], [7.7, 8.436, 19.893], [0.731, 7.421, 23.585], [5.778, 1.951, 15.36], [10.066, 0.682, 17.503], [7.472, 4.259, 17.116], [7.16, 9.59, 17.387], [1.99, 5.488, 17.4], [2.524, 0.208, 16.926], [3.128, 6.052, 16.86], [6.833, 3.45, 11.13], [2.66, 2.872, 13.727], [0.85, 5.448, 16.655], [3.871, 5.204, 13.75], [4.988, 10.213, 14.71], [9.081, 1.679, 17.61], [10.119, 10.372, 16.441], [9.778, 9.033, 14.187], [4.613, 6.074, 14.442], [7.228, 1.159, 19.344], [1.386, 9.945, 14.824], [8.758, 7.263, 13.189], [6.079, 6.549, 11.44]]}, "run_times": ["melt and quench of 2 cells with the learned potential PET-MAD, 64 runs (164 atoms): 2,804 to 8,060 s each on 4 vCPUs (AMD EPYC, Intel Xeon).", "r²SCAN relaxation, 128 runs (164 atoms): 140 to 1,223 s each on 16 vCPUs (AMD EPYC, Intel Xeon).", "HSE06 single point, 4 runs (164 atoms): 433 to 554 s each on 16 vCPUs (AMD EPYC)."]}